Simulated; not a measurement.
{"material": "amorphous Ga₃₀Ge₃₀W₂₀Zn₂₀ oxide", "nominal_atomic_percent": {"Ga": 10.53, "Ge": 10.53, "O": 64.91, "W": 7.02, "Zn": 7.02}, "how_its_cells_were_made": "The learned potential PET-MAD-S 1.6 cooled 6 melts of about 99 atoms (starting temperature 3000 to 3600 K) at 66 to 79 K/ps, with its pressure corrected to DFT's, to 45% of their starting temperature, and then to 300 K in a few ps. VASP, in r²SCAN+rVV10 without spin, then relaxed each glass's atoms and volume at 0 K. Springs kept the hot anions from pairing. So fast a quench leaves more disorder than a real glass has, and the composition may really crystallise or unmix.", "cell": "Number 1 of 6. One cell's values scatter about the glass's.", "atoms_in_the_cell": {"Ga": 10, "Ge": 10, "O": 63, "W": 7, "Zn": 7}, "structure": {"method": "A learned potential's quench, last relaxed in r²SCAN+rVV10 by our DFT code.", "cubic_cell_side_angstrom": 11.02, "positions_angstrom": {"Ga": [[5.67, 1.57, 8.11], [0.17, 0.19, 3.69], [2.85, 6.68, 7.59], [6.39, 4.55, 7.43], [8.92, 0.98, 8.98], [7.45, 10.99, 0.79], [10.45, 9.59, 9.54], [7.4, 5.93, 9.77], [9.93, 5.11, 1.32], [4.61, 9.4, 7.52]], "Ge": [[8.43, 2.2, 6.36], [5.42, 6.89, 5.56], [2.7, 8.31, 5.18], [9.59, 4.24, 8.18], [7.18, 9.16, 9.4], [7.96, 8.77, 5.49], [7.99, 0.25, 3.79], [8.5, 3.13, 0.0], [10.57, 10.33, 6.66], [4.5, 10.79, 10.34]], "O": [[1.24, 2.87, 10.92], [1.73, 7.49, 6.33], [8.62, 8.05, 4.0], [8.69, 10.12, 9.31], [0.58, 5.7, 0.64], [3.91, 7.14, 4.59], [8.52, 1.59, 4.73], [3.56, 9.7, 5.92], [7.84, 7.67, 9.88], [5.82, 5.56, 9.01], [9.54, 3.29, 1.37], [1.28, 2.24, 8.17], [10.69, 0.5, 10.02], [0.47, 9.83, 8.04], [6.11, 6.75, 3.81], [1.26, 4.18, 5.38], [11.01, 8.34, 2.36], [8.13, 5.2, 8.09], [7.21, 3.46, 6.04], [10.66, 4.92, 3.15], [1.5, 0.02, 2.4], [2.1, 3.59, 2.69], [5.22, 1.23, 9.84], [5.19, 3.26, 7.99], [9.71, 0.79, 7.18], [6.75, 3.51, 0.4], [5.19, 4.41, 2.95], [7.11, 10.18, 4.87], [2.54, 1.5, 5.35], [4.72, 2.12, 1.66], [4.68, 0.39, 7.06], [0.56, 10.43, 5.27], [4.48, 7.55, 7.11], [6.25, 9.99, 10.73], [2.35, 6.95, 9.32], [8.51, 9.45, 1.11], [4.01, 10.77, 0.99], [5.21, 1.89, 4.82], [5.4, 5.21, 5.99], [9.3, 9.08, 6.53], [11.01, 2.02, 3.82], [2.32, 8.8, 0.94], [4.57, 8.53, 2.25], [3.05, 6.19, 2.17], [6.91, 7.61, 6.21], [8.14, 1.32, 10.76], [9.78, 3.33, 6.71], [9.52, 10.47, 3.28], [3.83, 4.2, 0.09], [2.98, 4.88, 7.73], [7.5, 1.52, 7.81], [5.64, 6.17, 1.08], [3.91, 9.48, 9.29], [9.37, 2.88, 9.37], [8.71, 4.99, 10.7], [2.18, 8.79, 3.59], [3.97, 10.78, 3.63], [0.19, 8.26, 10.39], [2.59, 0.5, 10.04], [0.06, 5.06, 8.44], [7.06, 0.65, 2.41], [6.39, 9.63, 7.96], [8.98, 6.72, 1.68]], "W": [[5.17, 3.7, 1.27], [4.78, 6.78, 2.5], [9.27, 8.34, 2.33], [4.02, 0.65, 5.26], [0.73, 3.65, 3.79], [1.19, 1.54, 9.79], [2.95, 9.94, 2.24]], "Zn": [[5.79, 3.75, 4.71], [1.43, 7.19, 1.67], [1.41, 3.97, 7.28], [0.53, 6.4, 9.75], [4.18, 4.5, 9.17], [2.21, 8.69, 10.0], [2.06, 4.43, 0.91]]}}, "density": {"method": "The volume that VASP's r²SCAN+rVV10 gave after the learned potential's quench.", "known_error": "It was 4% from the measured density (root mean square) in 45 oxide glasses and dense films.", "g_per_cm3": 5.18}, "thermal_conductivity": {"method": "Calculated by the harmonic theory of Allen and Feldman, in r²SCAN+rVV10 without spin, by our plane-wave PAW DFT code. That relaxed the cell's atoms again at its volume, to 0.003 eV/Å, and found its force constants by perturbation theory, at 500 eV and Γ. They were interpolated to 4×4×4 wavevectors, with the long-ranged forces of the Born charges. A mode's diffusivity sums its couplings to the others by the heat flux, and we gave that sum's delta function a Gaussian's standard deviation of 1.1 meV, which is four spacings of the lower half of the modes. The modes have Bose–Einstein statistics, and the structure is frozen at every temperature. Anharmonicity, the long free paths of sound waves, any electrons' heat and a film's interfaces are left out.", "known_error": "It usually reads low, and it failed its check on films. For about 55 bulk oxide glasses at room temperature, it gave a median 0.8 of the measured value, and 0.65 to 1.1 for eight in ten. About a quarter of those were measured as diffusivities, which we multiplied by our own heat capacities. For 19 oxide and nitride films the median was 0.8 too, but that range was 0.5 to 1.6, and it predicted the changes between one laboratory's films no better than assuming none. In–Zn and In–Ga–Zn oxides read 0.45 to 0.75, and no oxide of Hf or Zr could be checked. Other temperatures are nearly unchecked, and the cold values can be much lower still, as Si₃N₄'s was at 100 K.", "at_300_k_w_per_m_k": 0.569, "along_x_y_and_z_at_300_k_w_per_m_k": [0.509, 0.574, 0.625], "by_temperature_w_per_m_k": {"100 K": 0.345, "150 K": 0.439, "200 K": 0.498, "250 K": 0.539, "300 K": 0.569, "400 K": 0.609, "500 K": 0.632, "600 K": 0.647}}, "dielectric_response": {"method": "Perturbation theory in r²SCAN+rVV10 by our DFT code, on a shifted 2×2×2 mesh, with the ions' part from the harmonic modes at Γ. One soft mode can dominate that part in a cell.", "known_error": "These weren't themselves checked against measurements. In 356 oxide cells both constants were a median 2% above those of a method in VASP, whose static constant erred by about 25% against measured oxides. That one was 1.6 to 1.8 times too high for five of nine films with much La or Zr, and only 0.4 to 0.6 of the four highest measured constants, those of Nb₂O₅, SrTa₂O₆, LaLuO₃ and a bismuth borate.", "electronic_dielectric_constant": 3.36, "static_dielectric_constant": 9.04, "mean_born_charges_e": {"Ga": 3.03, "Ge": 3.57, "O": -1.84, "W": 4.86, "Zn": 2.3}}, "run_times": ["r²SCAN+rVV10 relaxation, perturbation theory with a field and Allen–Feldman sums in our DFT code (97 atoms): 654 s on 16 vCPUs (AMD EPYC)."]}